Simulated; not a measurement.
{"formula": "DyNpPo4", "space_group": "Imm2", "property": "plasma frequency and Fermi velocity", "method": {"name": "r²SCAN+rVV10", "program": "Our DFT code and BoltzTraP2 26.3.1", "known_error": "In our tests on 28 metals, its plasma frequencies missed the measured ones by 13% in the median and were mostly too high, most of all in the magnets Fe and FeSn, at 1.7 and 2.6 times the measured."}, "notes": ["BoltzTraP2 interpolated the bands from 844 irreducible k-points. The sums over the Fermi surface are at 300 K, without spin–orbit coupling. The plasma frequency is Drude's, unscreened. All electrons are taken to have one mean free path λ, which isn't calculated. Correlations that make electrons heavier are left out.", "In reality an actinide's 5f bands are much changed by spin–orbit coupling and by correlation, which are left out, so these figures are only a rough guide wherever those bands reach the Fermi level.", "These are the figures of the magnetic order that is given, and can change much with that order.", "The remaining notes are on the crystal's structure and ground state.", "Nearly all the compounds of Po from which the hull is built are copies of like elements' compounds, so a missing competing phase is likelier than usual.", "Dy is calculated as trivalent, with its 4f electrons held in the core, so their moment and levels are left out. Its PAW file is pslibrary's, regenerated with an added f projector that was set by agreement with VASP.", "A partly filled 5f shell has several states in r²SCAN, and a calculation can end in one that is up to 0.1 eV per atom above the lowest, with another gap and another ranking of the magnetic orders. In our tests, r²SCAN's volumes for metals with moments on uranium, plutonium or americium ran from 6% too small to 15% too large.", "The ground state's moments on neptunium are the spins alone, without the orbital moments that spin–orbit coupling brings. The real moments on neptunium, and their order, may be quite different, and in many such metals they vanish.", "DFT can miss strong correlation in the 5f bands of neptunium, so the real states at the Fermi level may be quite different.", "The ground state's values with spin–orbit coupling are our DFT code's without it, plus the changes that VASP finds in r²SCAN, since our DFT code can't add it with our PAW files that hold 4f electrons in the core.", "r²SCAN+rVV10 can give a metal moments that are too large, or that the real one lacks, and can choose the wrong order."], "caution": "The crystal's structure or ground state is in some doubt; see the notes after the results.", "values": {"plasma_frequency_eV": 3.18, "rms_fermi_velocity_1e5_m_per_s": 5.65, "resistivity_times_mean_free_path_1e-16_ohm_m2": 35.8, "lowest_plasma_frequency_eV": 1.22, "highest_plasma_frequency_eV": 5.01, "resistivity_times_mean_free_path_along_best_axis_1e-16_ohm_m2": 19.2, "resistivity_times_mean_free_path_along_worst_axis_1e-16_ohm_m2": 112, "spin_polarisation_of_current_percent": -21}, "structure": {"cell": {"a": 4.317, "b": 6.332, "c": 14.655}, "sites": [["Dy", "2a", 0, 0, 0], ["Np", "2a", 0, 0, 0.2775], ["Po", "2b", 0, 0.5, 0.3456], ["Po", "2b", 0, 0.5, 0.9373], ["Po", "4d", 0, 0.2521, 0.6384]], "relaxed_in": "r²SCAN+rVV10", "starting_structure": "a guess, made by putting other elements into another crystal's structure, with its cell estimated from like compounds, by learned potentials and a fit to DFT's volumes"}, "ground_state": {"method": "r²SCAN+rVV10", "program": "our DFT code", "energy_above_hull_meV_per_atom": 31, "magnetic_order_without_4f_moments": "ferromagnetic", "kind_of_order_is_decided_in_this_method": false}, "notes_on_the_results": {"notes": ["The plasma frequency is 5.01 eV along b, 1.94 along a and 1.22 along c, with a root mean square of 3.18.", "The resistivity times λ is 19.2 × 10⁻¹⁶ Ω m² along b, 44.1 along a and 112 along c, with a harmonic mean of 35.8.", "The mean plasma frequency is 2.00 eV for the majority spin and 2.48 eV for the minority spin, which add in squares. In these sums the two spins have 0.29 and 0.12 states per eV and atom, with root-mean-square velocities of 4.21 and 8.17 × 10⁵ m/s. With one relaxation time, the current's spin polarisation is 21%, in favour of the minority spin.", "The remaining notes are on the crystal's structure and ground state.", "One compound that might be among its lowest competing phases, Np₂Po₃ (structure by analogy, space group I-42d, with 40 atoms in its primitive cell), went uncalculated, so the energy above the hull may be too low.", "The magnetic order is undecided, since an order that lay near or below parallel spins in rougher runs has no final run on this structure.", "A distortion to a lower symmetry shifts atoms by up to 0.02 Å, which is averaged out in the structure that is given.", "Spin–orbit coupling takes the ground state's density of states at the Fermi level from 0.40 to 0.56 per eV per atom. So large a change may come from a sharp peak, and is then unreliable."]}, "run_times": {"this_property": ["Our DFT code, r²SCAN+rVV10 single point with band energies, 5 runs (6 atoms, 480 k-points, spin-polarised): from 4.4 min (bands at 320 k-points) to 8.8 min (bands at 844 k-points) on 16 vCPUs (Intel Xeon), summing to 29 min.", "BoltzTraP2, band interpolation and Boltzmann transport, 3 runs (6 atoms, 11 bands): from 9 s (124 irreducible k-points) to 9 s (844 irreducible k-points) on 4 vCPUs (AMD EPYC), summing to 27 s.", "Together these used 7.8 vCPU-hours."]}}